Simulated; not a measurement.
{"formula": "Ba2Pt2Zn", "space_group": "Fdd2", "property": "orbital make-up of the electronic states", "method": {"name": "r²SCAN, with Löwdin's projections of the states", "program": "our DFT code", "known_error": "In our tests on 61 crystals, our DFT code and VASP agreed within 0.05 eV on a centre and 1 point on a share nine times in ten, but another choice of orbitals often changes a share by 10 to 60% of itself, and typically moves a centre by 0.1 eV, or by 0.3 for an early metal's d and 0.7 for a metal's p."}, "notes": ["Our DFT code projects the states on free atoms' orbitals, made orthogonal by Löwdin's method, and our own script averages over energy, so counts and shares are approximate.", "A shell's centre is the mean energy of the middle 80% of its filled states, over all its element's atoms, and its marks are the means around their 10% and 90% points. Its count includes its share of the bonds, so a formally empty shell has one too.", "In our tests against measurement (in arXiv:1505.05245 and arXiv:2007.11150), r²SCAN put the d states of Zn and Cd 1.6 to 3.2 eV too high.", "Energies are from the Fermi level, and states are counted down to −12 eV, or −17 for Ba 5p and Zn 3d. A shell may have gaps between its marks, so its centre is a mean and needn't be a level. Weight in a distant band can pull a mark far out, and the centre too.", "Densities of states are of both spins, and are converged to about 5%, except beside narrow peaks and in dips. Those at the Fermi level are averaged over about 0.1 eV, so beside a steep edge they take in its tail.", "The rest of the states lies in shells that aren't named, such as most elements' outer s, or in no orbital, as between the atoms. Most metals' empty p shells aren't projected on, so their neighbours' counts and shares take in part of that weight.", "The empty d shell of Ba is projected on for the shares, and not for the counts.", "The d shell of Ba is wide enough to take in part of the neighbours' states, so its weight at the Fermi level can be too high.", "These states are calculated without spin–orbit coupling, which would split Ba 5p and Pt 5d."], "values": {"filled_shells": {"Ba 5p": {"electrons_per_atom": 6.0, "centre_eV": -13.99, "lower_mark_eV": -14.5, "upper_mark_eV": -13.5}, "Pt 5d": {"electrons_per_atom": 9.4, "centre_eV": -3.01, "lower_mark_eV": -4.1, "upper_mark_eV": -2.1}, "Zn 3d": {"electrons_per_atom": 10.0, "centre_eV": -7.35, "lower_mark_eV": -7.5, "upper_mark_eV": -7.1}}, "states_at_the_fermi_level_per_eV_per_atom": 0.42, "mean_states_per_eV_per_atom_in_ranges_from_the_fermi_level": {"−1.5 to 0 eV": 0.31, "−0.3 to 0 eV": 0.36, "0 to 0.3 eV": 0.52, "0 to 1.5 eV": 0.7}, "shares_at_the_fermi_level_percent": {"Ba 5d": 50, "Pt 5d": 14, "the rest": 36}, "states_at_the_fermi_level_per_eV_per_atom_of_its_element": {"Ba 5d": 0.52, "Pt 5d": 0.14, "Zn 3d": 0.007}}, "structure": {"cell": {"a": 10.298, "b": 16.367, "c": 6.171}, "sites": [["Ba", "16b", 0.0797, 0.2001, 0], ["Pt", "16b", 0.0893, 0.1276, 0.5034], ["Zn", "8a", 0, 0, 0.284]], "relaxed_in": "r²SCAN", "starting_structure": "a calculated one, made by putting other elements into a structure from the Materials Project or the Crystallography Open Database and relaxing it with the learned potential PET-OMat"}, "ground_state": {"method": "r²SCAN", "program": "our DFT code", "energy_above_hull_meV_per_atom": 46, "magnetic_order": "none"}, "notes_on_the_results": {"notes": ["Within 1.5 eV of the Fermi level the density of states, per eV and atom and averaged over about 0.1 eV, is highest (0.94) at +1.20 eV. Within 1.5 eV of the Fermi level it is lowest (0.11) at −1.30 eV."]}, "run_times": {"this_property": ["Our DFT code, r²SCAN single point with density of states, 2 runs (10 atoms, 7×7×7 k-mesh, 13×13×13 k-mesh for the density of states): 97 s to 1.8 min each on 16 vCPUs (AMD EPYC).", "Of these, the runs added for the analysis of the shells (methods run: r²SCAN) used 26 vCPU-minutes.", "Of these, the runs added for the analysis of the Fermi level (methods run: r²SCAN) used 29 vCPU-minutes.", "A calculation may also rest on runs that weren't added for it."]}}